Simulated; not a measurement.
{"formula": "KNa2Cl3", "space_group": "P-3m1", "property": "relaxed structure and formation energy", "method": {"name": "r²SCAN", "program": "dft", "known_error": "On oxides and halides in our tests, it missed measured formation enthalpies by 0.07 eV per atom and volumes by 1% on average. Its competing phases and elements may have used any of our builds. Put on one zero, their energies agreed within 0.13 meV per atom in nine of ten, but about one magnetic run in fifty ended in another state."}, "notes": ["A learned potential took the relaxation's first steps, and DFT finished it. No distortion of lower symmetry was looked for, except any that an order of spins or orbitals brings, so the crystal may be unstable against one.", "The hull is built from a list of measured and predicted phases of these elements, in the same method. Most of those were relaxed by a learned potential and then loosely by DFT, which in a few left the potential's cell as it was.", "A label such as Cl1 counts that element's sites, in the structure's order.", "The formation energy is relative to bcc K, bcc Na and Cl₂ molecules.", "Our list of phases has no other structure of this formula, so none was compared.", "The gap of a halide in r²SCAN is typically 25 to 35% too narrow, by our tests."], "values": {"formation_energy_eV_per_atom": -2.128, "energy_above_hull_meV_per_atom": 17, "cohesive_energy_eV_per_atom": 3.28, "band_gap_eV": 5.8, "gap_is_direct": true, "least_direct_gap_eV": 5.8, "density_g_per_cm3": 2.13, "volume_Å3_per_atom": 24.84, "magnetic_order": "none", "dimensions_of_bonding": 3, "is_polar": false, "nearest_neighbours_Å": {"Na–Cl": 2.84, "K–Cl": 3.08}, "neighbours": {"K": "6 Cl at 3.08 Å [KCl₆ octahedron, angles 84 to 96°]", "Na": "6 Cl (3 at 2.84 and 3 at 2.85 Å) [NaCl₆ octahedron]", "Cl1": "6 Na at 2.85 Å", "Cl2": "3 Na at 2.84 Å and 3 K at 3.08 Å"}, "shortest_distances_of_other_pairs_Å": {"Na–Na": 3.94}, "lowest_mixture_of_other_formulas": [{"formula": "NaCl", "space_group": "Fm-3m", "share_of_atoms": 0.667, "formation_energy_eV_per_atom": -2.098, "structure_is_from": "the Materials Project"}, {"formula": "KCl", "space_group": "Fm-3m", "share_of_atoms": 0.333, "formation_energy_eV_per_atom": -2.238, "structure_is_from": "the Materials Project"}], "energy_above_that_mixture_meV_per_atom": 17}, "structure": {"cell": {"a": 4.107, "c": 10.201}, "sites": [["K", "1a", 0, 0, 0], ["Na", "2d", "1/3", "2/3", 0.3457], ["Cl", "1b", 0, 0, 0.5], ["Cl", "2d", "1/3", "2/3", 0.8077]], "relaxed_in": "r²SCAN", "before_relaxation": {"source": "a calculated one from the Open Quantum Materials Database", "space_group": "P-3m1", "cell": {"a": 4.095, "c": 10.248}, "sites": [["K", "1a", 0, 0, 0], ["Na", "2d", "1/3", "2/3", 0.3447], ["Cl", "1b", 0, 0, 0.5], ["Cl", "2d", "1/3", "2/3", 0.8085]]}}, "notes_on_the_results": {"notes": ["Through its 6 Cl, Na shares edges with 9 Na, and corners with 3 Na (Na–Cl–Na 180°). That count leaves out K.", "The relaxed crystal is itself among the listed phases, one from OQMD.", "No moments survive from a start with parallel spins.", "The band gap is direct, at Γ."]}, "run_times": {"relaxation_and_ground_state": ["The learned potential PET-MAD, first guess at the structure, which DFT may not use (6 atoms): 10 s on 4 vCPUs (AMD EPYC).", "r²SCAN single point, 2 runs (6 atoms): 6 s (243 k-points) and 9 s (72 k-points, spin-polarised) on 4 vCPUs (Intel Xeon).", "r²SCAN relaxation (6 atoms, 72 k-points, 4 steps): 8 s on 4 vCPUs (Intel Xeon).", "r²SCAN single point with band energies, 2 runs (6 atoms, 72 k-points): 6 s (bands at 4 k-points) and 7 s (bands at 57 k-points) on 4 vCPUs (Intel Xeon).", "Together these used 3.1 vCPU-minutes."]}}